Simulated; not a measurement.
{"series": "Loss of NH2 from Ge(NH2)ₙMe₄₋ₙ as a radical, in the gas", "what_changes": "the number of NH2 ligands, n", "about": "These values are gathered from the members' own records, and the series may have further members that aren't given here. A pair of members is compared in the methods that have both. The methods disagree on it if two put it in opposite orders, each by more than any stated margin, and it's otherwise too close to tell if one is within that margin. Signs are counted likewise. A percentage is null where the mean size is within the margin. Agreement between methods doesn't show that they're right.", "quantities": [{"quantity": "the reaction's enthalpy at 298 K, in kJ/mol", "methods_and_checks": ["Single points, in Gaussian bases, on PBE0-D3(BJ) structures, with shared vibrational and spin–orbit terms. CCSD(T) is in a triple-zeta basis, with MP2's correction to quadruple zeta. A member may never have been made. The check that follows covers only the members that are marked as within it. On 36 measured main-group bond enthalpies (nearly all to H, halogens or alkyls, and none of them to Ga or In), ωB97M-V is off by a mean of 10 kJ/mol (3.1%), and passes the marks that were set beforehand."], "members": [{"member": "GeMe3(NH2)", "ωB97M-V": 370.5, "PBE0-D3(BJ)": 359.3, "r²SCAN-D4": 348.6, "ωB97M(2)": 378.6, "CCSD(T)": 373.7}, {"member": "GeMe2(NH2)2", "ωB97M-V": 364.2, "PBE0-D3(BJ)": 352.1, "r²SCAN-D4": 339.5, "ωB97M(2)": 373.2, "CCSD(T)": 369.0}, {"member": "GeMe(NH2)3", "ωB97M-V": 366.5, "PBE0-D3(BJ)": 353.7, "r²SCAN-D4": 339.6, "ωB97M(2)": 376.1, "CCSD(T)": 372.8}, {"member": "Ge(NH2)4", "ωB97M-V": 367.3, "PBE0-D3(BJ)": 353.7, "r²SCAN-D4": 338.4, "ωB97M(2)": 377.4, "CCSD(T)": 375.2}], "agreement": {"margin": 4.0, "all methods": {"on_each_member's_sign": {"agree": 4, "disagree": 0}, "on_each_pair's_order": {"agree": 1, "disagree": 0, "too_close_to_tell": 5}}, "PBE0-D3(BJ) against ωB97M-V": {"on_each_member's_sign": {"agree": 4, "disagree": 0}, "on_each_pair's_order": {"agree": 1, "disagree": 0, "too_close_to_tell": 5}, "mean_difference": -12.4, "mean_absolute_difference_as_percent_of_the_mean_size": 3.4, "mean_absolute_difference_in_changes_between_members_as_percent_of_their_mean_size": null}, "r²SCAN-D4 against ωB97M-V": {"on_each_member's_sign": {"agree": 4, "disagree": 0}, "on_each_pair's_order": {"agree": 1, "disagree": 0, "too_close_to_tell": 5}, "mean_difference": -25.6, "mean_absolute_difference_as_percent_of_the_mean_size": 7.0, "mean_absolute_difference_in_changes_between_members_as_percent_of_their_mean_size": null}, "ωB97M(2) against ωB97M-V": {"on_each_member's_sign": {"agree": 4, "disagree": 0}, "on_each_pair's_order": {"agree": 1, "disagree": 0, "too_close_to_tell": 5}, "mean_difference": 9.2, "mean_absolute_difference_as_percent_of_the_mean_size": 2.5, "mean_absolute_difference_in_changes_between_members_as_percent_of_their_mean_size": null}, "CCSD(T) against ωB97M-V": {"on_each_member's_sign": {"agree": 4, "disagree": 0}, "on_each_pair's_order": {"agree": 1, "disagree": 0, "too_close_to_tell": 5}, "mean_difference": 5.55, "mean_absolute_difference_as_percent_of_the_mean_size": 1.5, "mean_absolute_difference_in_changes_between_members_as_percent_of_their_mean_size": null}}}, {"quantity": "the length of the bond that breaks, in Å", "methods_and_checks": ["Relaxed in PBE0-D3(BJ), in the DFT code. On 33 measured gas-phase bond lengths, PBE0-D3(BJ) is off by a mean of 0.009 Å (0.5%), and passes the marks that were set beforehand."], "members": [{"member": "GeMe3(NH2)", "PBE0-D3(BJ)": 1.85}, {"member": "GeMe2(NH2)2", "PBE0-D3(BJ)": 1.848}, {"member": "GeMe(NH2)3", "PBE0-D3(BJ)": 1.836}, {"member": "Ge(NH2)4", "PBE0-D3(BJ)": 1.826}]}]}